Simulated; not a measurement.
{"formula": "Sc5Cu3", "space_group": "P4/mmm", "property": "relaxed structure and formation energy", "method": {"name": "r²SCAN", "program": "dft", "known_error": "On alloys and other crystals with few anions or none in our tests, it missed measured formation enthalpies by 0.05 eV per atom and volumes by 1.5% on average. Its competing phases and elements may have used any of our builds. Put on one zero, their energies agreed within 0.13 meV per atom in nine of ten, but about one magnetic run in fifty ended in another state."}, "notes": ["A learned potential took the relaxation's first steps, and DFT finished it. No distortion of lower symmetry was looked for, except any that an order of spins or orbitals brings, so the crystal may be unstable against one.", "The hull is built from a list of measured and predicted phases of these elements, in the same method. Most of those were relaxed by a learned potential and then loosely by DFT, which in a few left the potential's cell as it was.", "In our tests the cohesive energies of 22 transition metals missed by 0.4 eV per atom on average, and a compound carries its elements' errors in proportion.", "The states at the Fermi level are averaged over about 0.1 eV.", "A label such as Sc1 counts that element's sites, in the structure's order.", "The formation energy is relative to hcp Sc (ferromagnetic in r²SCAN, unlike the real metal; the moments lower that metal by about 40 meV per Sc atom) and fcc Cu.", "Our list of phases has no other structure of this formula, so none was compared.", "r²SCAN can give a metal moments that are too large, or that the real one lacks, and can choose the wrong order."], "caution": "Some of these results are doubtful; see the notes after them.", "values": {"formation_energy_eV_per_atom": -0.174, "energy_above_hull_meV_per_atom": 48, "cohesive_energy_eV_per_atom": 4.15, "band_gap_eV": 0.0, "states_at_fermi_level_per_eV_per_atom": 0.78, "unenhanced_sommerfeld_coefficient_mJ_per_K2_per_mol_of_atoms": 1.85, "density_g_per_cm3": 4.51, "volume_Å3_per_atom": 19.13, "magnetic_order": "antiferromagnetic", "kind_of_order_is_decided_in_this_method": false, "net_moment_μB_per_formula_unit": 0.0, "dimensions_of_bonding": 3, "is_polar": false, "nearest_neighbours_Å": {"Sc–Cu": 2.79}, "neighbours": {"Sc1": "8 Cu at 2.81 Å and 6 Sc at 3.23 Å", "Sc2": "4 Cu at 2.79 Å and 9 Sc (5 at 3.23 and 4 at 3.38 Å)", "Sc3": "4 Cu at 2.79 Å and 9 Sc (1 at 3.21, 4 at 3.23 and 4 at 3.38 Å)", "Cu1": "8 Sc at 2.79 Å and 4 Cu at 3.23 Å", "Cu2": "8 Sc (4 at 2.79 and 4 at 2.81 Å) and 5 Cu (4 at 3.23 and 1 at 3.26 Å)"}, "lowest_mixture_of_other_formulas": [{"formula": "Sc2Cu", "space_group": "Pnma", "share_of_atoms": 0.75, "formation_energy_eV_per_atom": -0.205, "structure_is_by_analogy": true}, {"formula": "ScCu", "space_group": "Pm-3m", "share_of_atoms": 0.25, "formation_energy_eV_per_atom": -0.27, "structure_is_from": "the Materials Project"}], "energy_above_that_mixture_meV_per_atom": 48}, "structure": {"cell": {"a": 3.231, "c": 14.661}, "sites": [["Sc", "1a", 0, 0, 0], ["Sc", "2g", 0, 0, 0.22], ["Sc", "2h", 0.5, 0.5, 0.3904], ["Cu", "1b", 0, 0, 0.5], ["Cu", "2h", 0.5, 0.5, 0.1111]], "relaxed_in": "r²SCAN", "before_relaxation": {"source": "a calculated one from the Alexandria database", "space_group": "P4/mmm", "cell": {"a": 3.236, "c": 14.764}, "sites": [["Sc", "1a", 0, 0, 0], ["Sc", "2g", 0, 0, 0.222], ["Sc", "2h", 0.5, 0.5, 0.3892], ["Cu", "1b", 0, 0, 0.5], ["Cu", "2h", 0.5, 0.5, 0.1107]]}}, "notes_on_the_results": {"notes": ["The relaxed crystal is itself among the listed phases, one from Alexandria.", "The magnetic order is undecided, since the lowest states are too close to rank with confidence."]}, "run_times": {"relaxation_and_ground_state": ["The learned potential PET-MAD, first guess at the structure, which DFT may not use (8 atoms): 12 s on 4 vCPUs (AMD EPYC).", "r²SCAN single point, 16 runs: from 8 s (8 atoms, 288 k-points, light settings) to 79 s (16 atoms, 144 k-points, spin-polarised, light settings) on 4 vCPUs (AMD EPYC), summing to 8.5 min.", "r²SCAN single point, 12 runs (16 atoms, spin-polarised): from 14 s to 44 s (both of those: 144 k-points, light settings) on 16 vCPUs (AMD EPYC), summing to 5.3 min.", "r²SCAN relaxation, 4 runs (spin-polarised): from 33 s (8 atoms, 256 k-points, 6 steps) to 1.7 min (16 atoms, 288 k-points, 4 steps) on 16 vCPUs (AMD EPYC), summing to 4.2 min.", "r²SCAN relaxation (8 atoms, 256 k-points, 6 steps): 24 s on 4 vCPUs (AMD EPYC).", "r²SCAN single point with band energies (16 atoms, 288 k-points, bands at 216 k-points, spin-polarised): 85 s on 16 vCPUs (AMD EPYC).", "Together these used 3.5 vCPU-hours."]}}